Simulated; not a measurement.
{"formula": "HfCo4Pd", "space_group": "F-43m", "property": "relaxed structure and formation energy", "method": {"name": "r²SCAN", "program": "dft", "known_error": "On magnetic metals in our tests, it missed measured formation enthalpies by 0.08 eV per atom and volumes by 2% on average. Its competing phases and elements may have used any of our builds. Put on one zero, their energies agreed within 0.13 meV per atom in nine of ten, but about one magnetic run in fifty ended in another state."}, "notes": ["A learned potential took the relaxation's first steps, and DFT finished it. No distortion of lower symmetry was looked for, except any that an order of spins or orbitals brings, so the crystal may be unstable against one.", "The values with spin–orbit coupling rest on a further run, with no atom moved and the spins started along c. All the others leave it out.", "The hull is built from a list of measured and predicted phases of these elements, in the same method. Most of those were relaxed by a learned potential and then loosely by DFT, which in a few left the potential's cell as it was.", "In our tests the cohesive energies of 22 transition metals missed by 0.4 eV per atom on average, and a compound carries its elements' errors in proportion.", "The states at the Fermi level are averaged over about 0.1 eV.", "Our list of phases has no other structure of this formula, so none was compared.", "r²SCAN puts the magnetic metals Cr, Fe and Co too low in energy beside many of their compounds, so one that has been made can seem unstable, most of all where that element is among its competing phases. In our tests, the formation energies of CoSb, Co₂P, Zr₂Co, HfCo₂, FeGe, FeSi and Cr₃Si lay about 0.1 to 0.2 eV per atom above measured ones, but those of Pt's alloys with Cr or Fe (CrPt₃, FePt, FePt₃ and Fe₃Pt) lay about as far below.", "r²SCAN can give a metal moments that are too large, or that the real one lacks, and can choose the wrong order."], "values": {"formation_energy_eV_per_atom": -0.239, "energy_above_hull_meV_per_atom": 70, "cohesive_energy_eV_per_atom": 5.13, "band_gap_eV": 0.0, "states_at_fermi_level_per_eV_per_atom": 1.07, "unenhanced_sommerfeld_coefficient_mJ_per_K2_per_mol_of_atoms": 2.53, "density_g_per_cm3": 11.12, "volume_Å3_per_atom": 12.96, "magnetic_order": "ferromagnetic", "kind_of_order_is_decided_in_this_method": true, "net_moment_μB_per_formula_unit": 6.33, "formation_energy_with_spin_orbit_eV_per_atom": -0.241, "band_gap_with_spin_orbit_eV": 0.0, "states_at_fermi_level_with_spin_orbit_per_eV_per_atom": 1.08, "dimensions_of_bonding": 3, "is_polar": false, "nearest_neighbours_Å": {"Co–Co": 2.39, "Co–Pd": 2.81, "Hf–Co": 2.81}, "neighbours": {"Hf": "12 Co at 2.81 Å and 4 Pd at 2.93 Å", "Co": "6 Co (3 at 2.39 and 3 at 2.40 Å), 3 Hf at 2.81 Å and 3 Pd at 2.81 Å [icosahedron]", "Pd": "12 Co at 2.81 Å and 4 Hf at 2.93 Å"}, "lowest_mixture_of_other_formulas": [{"formula": "Hf6Co23", "space_group": "Fm-3m", "share_of_atoms": 0.537, "formation_energy_eV_per_atom": -0.211, "structure_is_from": "the Materials Project"}, {"formula": "Co", "share_of_atoms": 0.241}, {"formula": "HfPd3", "space_group": "P6_3/mmc", "share_of_atoms": 0.222, "formation_energy_eV_per_atom": -0.881, "structure_is_from": "the Materials Project"}], "energy_above_that_mixture_meV_per_atom": 70}, "structure": {"cell": {"a": 6.775}, "sites": [["Hf", "4a", 0, 0, 0], ["Co", "16e", 0.6252, 0.6252, 0.6252], ["Pd", "4c", 0.25, 0.25, 0.25]], "relaxed_in": "r²SCAN", "before_relaxation": {"source": "a calculated one from the Alexandria database", "space_group": "F-43m", "cell": {"a": 6.802}, "sites": [["Hf", "4a", 0, 0, 0], ["Co", "16e", 0.6242, 0.6242, 0.6242], ["Pd", "4c", 0.25, 0.25, 0.25]]}}, "notes_on_the_results": {"notes": ["The formation energy is relative to hcp Hf, ferromagnetic fcc Co (lower in r²SCAN than its usual form) and fcc Pd (ferromagnetic in r²SCAN, unlike the real metal; the moments lower that metal by about 10 meV per Pd atom)."]}, "run_times": {"relaxation_and_ground_state": ["The learned potential PET-OMat, first guess at the structure, which DFT may not use (6 atoms): 7 s on 4 vCPUs (AMD EPYC).", "r²SCAN single point, 2 runs (6 atoms, spin-polarised): 13 s (5×5×5 k-mesh) and 23 s (8×8×8 k-mesh, light settings) on 4 vCPUs.", "r²SCAN relaxation (6 atoms, 8×8×8 k-mesh, spin-polarised, 6 steps): 29 s on 4 vCPUs (AMD EPYC).", "r²SCAN relaxation, 4 runs (spin-polarised): from 21 s (6 atoms, 8×8×8 k-mesh, 6 steps) to 30 s (12 atoms, 256 k-points, 9 steps) on 16 vCPUs (AMD EPYC), summing to 1.7 min.", "r²SCAN single point, 9 runs: from 7 s (6 atoms, 8×8×8 k-mesh, light settings) to 44 s (12 atoms, 256 k-points, spin-polarised, light settings) on 4 vCPUs, summing to 4.2 min.", "r²SCAN single point, 3 runs (12 atoms, spin-polarised): from 29 s to 48 s (both of those: 784 k-points) on 16 vCPUs (AMD EPYC), summing to 1.8 min.", "r²SCAN single point with band energies (6 atoms, 11×11×11 k-mesh, bands at 108 k-points, spin-polarised): 36 s on 4 vCPUs (AMD EPYC).", "r²SCAN single point with density of states (6 atoms, 6×6×6 k-mesh, 12×12×12 k-mesh for the density of states, spin-polarised): 22 s on 4 vCPUs (Intel Xeon).", "r²SCAN+SOC single point with density of states (6 atoms, 6×6×6 k-mesh, 12×12×12 k-mesh for the density of states): 25 s on 16 vCPUs (AMD EPYC).", "Together these used 88 vCPU-minutes."]}}